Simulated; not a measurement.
{"formula": "ZrTi5C6", "space_group": "C2/m", "property": "plasma frequency and Fermi velocity", "method": {"name": "r²SCAN", "program": "The DFT code and BoltzTraP2 26.3.1", "known_error": "In our tests on 28 metals, its plasma frequencies missed the measured ones by 13% in the median and were mostly too high, most of all in the magnets Fe and FeSn, at 1.7 and 2.6 times the measured."}, "notes": ["BoltzTraP2 interpolated the bands from 476 irreducible k-points. The sums over the Fermi surface are at 300 K, without spin–orbit coupling. The plasma frequency is Drude's, unscreened. All electrons are taken to have one mean free path λ, which isn't calculated. Correlations that make electrons heavier are left out."], "structure": {"cell": {"a": 5.391, "b": 9.336, "c": 5.389, "beta": 109.48}, "sites": [["Zr", "2a", 0, 0, 0], ["Ti", "2d", 0, 0.5, 0.5], ["Ti", "4g", 0, 0.3334, 0], ["Ti", "4h", 0, 0.1674, 0.5], ["C", "4i", 0.2571, 0, 0.745], ["C", "8j", 0.2437, 0.329, 0.744]], "relaxed_in": "r²SCAN", "starting_structure": "a calculated one from the Alexandria database"}, "values": {"plasma_frequency_eV": 3.59, "rms_fermi_velocity_1e5_m_per_s": 6.37, "resistivity_times_mean_free_path_1e-16_ohm_m2": 25.7, "lowest_plasma_frequency_eV": 3.53, "highest_plasma_frequency_eV": 3.66, "resistivity_times_mean_free_path_along_best_axis_1e-16_ohm_m2": 24.8, "resistivity_times_mean_free_path_along_worst_axis_1e-16_ohm_m2": 26.4}, "ground_state": {"method": "r²SCAN", "program": "dft", "energy_above_hull_meV_per_atom": 45, "magnetic_order": "none"}, "notes_on_the_results": {"notes": ["The plasma frequency is 3.66 eV at 18° from a, 3.56 at 18° from the normal to the ab plane and 3.53 along b, with a root mean square of 3.59. On their own k-mesh, these sums have 0.13 states per eV and atom at the Fermi level.", "The resistivity times λ is 24.8 × 10⁻¹⁶ Ω m² at 8° from a, 25.8 at 8° from the normal to the ab plane and 26.4 along b, with a harmonic mean of 25.7."]}, "run_times": {"this_property": ["r²SCAN single point with band energies, 3 runs (12 atoms, 360 k-points): from 12 s (bands at 165 k-points) to 18 s (bands at 476 k-points) on 16 vCPUs (AMD EPYC), summing to 43 s.", "BoltzTraP2, band interpolation and Boltzmann transport, 2 runs (12 atoms, 6 bands): 8 s (476 irreducible k-points) and 10 s (165 irreducible k-points) on 4 vCPUs (Intel Xeon).", "Together these used 13 vCPU-minutes."]}}